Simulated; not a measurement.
{"formula": "Ta2MoRh", "space_group": "Fm-3m", "property": "orbital make-up of the electronic states", "method": {"name": "r²SCAN, with Löwdin's projections of the states", "program": "our DFT code", "known_error": "In our tests on 61 crystals, our DFT code and VASP agreed within 0.05 eV on a centre and 1 point on a share nine times in ten, but another choice of orbitals often changes a share by 10 to 60% of itself, and typically moves a centre by 0.1 eV, or by 0.3 for an early metal's d and 0.7 for a metal's p."}, "notes": ["Our DFT code projects the states on free atoms' orbitals, made orthogonal by Löwdin's method, and our own script averages over energy, so counts and shares are approximate.", "A shell's centre is the mean energy of the middle 80% of its filled states, over all its element's atoms, and its marks are the means around their 10% and 90% points. Its count includes its share of the bonds, so a formally empty shell has one too.", "Energies are from the Fermi level, and states are counted down to −12 eV, or −17 for Ta 5d and Mo 4d. A shell may have gaps between its marks, so its centre is a mean and needn't be a level. Weight in a distant band can pull a mark far out, and the centre too.", "Densities of states are of both spins, and are converged to about 5%, except beside narrow peaks and in dips. Those at the Fermi level are averaged over about 0.1 eV, so beside a steep edge they take in its tail.", "The rest of the states lies in shells that aren't named, such as most elements' outer s, or in no orbital, as between the atoms. Most metals' empty p shells aren't projected on, so their neighbours' counts and shares take in part of that weight.", "These states are calculated without spin–orbit coupling, which would split Ta 5d."], "structure": {"cell": {"a": 6.376}, "sites": [["Ta", "8c", 0.25, 0.25, 0.25], ["Mo", "4a", 0, 0, 0], ["Rh", "4b", 0.5, 0.5, 0.5]], "relaxed_in": "r²SCAN", "starting_structure": "a calculated one from the Alexandria database"}, "values": {"filled_shells": {"Ta 5d": {"electrons_per_atom": 3.8, "centre_eV": -3.15, "lower_mark_eV": -5.3, "upper_mark_eV": -1.0}, "Mo 4d": {"electrons_per_atom": 5.5, "centre_eV": -2.6, "lower_mark_eV": -5.1, "upper_mark_eV": -1.2}, "Rh 4d": {"electrons_per_atom": 8.1, "centre_eV": -3.9, "lower_mark_eV": -5.3, "upper_mark_eV": -1.6}}, "states_at_the_fermi_level_per_eV_per_atom": 0.81, "mean_states_per_eV_per_atom_in_ranges_from_the_fermi_level": {"−1.5 to 0 eV": 0.52, "−0.3 to 0 eV": 0.75, "0 to 0.3 eV": 1.01, "0 to 1.5 eV": 0.99}, "shares_at_the_fermi_level_percent": {"Ta 5d": 49, "Rh 4d": 27, "Mo 4d": 12, "the rest": 12}, "states_at_the_fermi_level_per_eV_per_atom_of_its_element": {"Ta 5d": 0.79, "Mo 4d": 0.4, "Rh 4d": 0.88}}, "ground_state": {"method": "r²SCAN", "program": "our DFT code", "energy_above_hull_meV_per_atom": 57, "magnetic_order": "none"}, "notes_on_the_results": {"notes": ["Within 1.5 eV of the Fermi level the density of states, per eV and atom and averaged over about 0.1 eV, is highest (1.25) at +0.30 eV. Within 1.5 eV of the Fermi level it is lowest (0.13) at −0.70 eV."]}, "run_times": {"this_property": ["Our DFT code, r²SCAN single point with density of states (4 atoms, 10×10×10 k-mesh, 18×18×18 k-mesh for the density of states): 13 s on 4 vCPUs (AMD EPYC)."]}}